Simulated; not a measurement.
{"formula": "Sc3CrB7", "space_group": "Cmcm", "property": "orbital make-up of the electronic states", "method": {"name": "r²SCAN, with Löwdin's projections of the states", "program": "our DFT code", "known_error": "In our tests on 61 crystals, our DFT code and VASP agreed within 0.05 eV on a centre and 1 point on a share nine times in ten, but another choice of orbitals often changes a share by 10 to 60% of itself, and typically moves a centre by 0.1 eV, or by 0.3 for an early metal's d and 0.7 for a metal's p."}, "notes": ["Our DFT code projects the states on free atoms' orbitals, made orthogonal by Löwdin's method, and our own script averages over energy, so counts and shares are approximate.", "A shell's centre is the mean energy of the middle 80% of its filled states, over all its element's atoms, and its marks are the means around their 10% and 90% points. Its count includes its share of the bonds, so a formally empty shell has one too.", "Energies are from the Fermi level, and states are counted down to −17 eV. A shell may have gaps between its marks, so its centre is a mean and needn't be a level. Weight in a distant band can pull a mark far out, and the centre too.", "Densities of states are of both spins, and are converged to about 5%, except beside narrow peaks and in dips. Those at the Fermi level are averaged over about 0.1 eV, so beside a steep edge they take in its tail.", "The rest of the states lies in shells that aren't named, such as most elements' outer s, or in no orbital, as between the atoms. Most metals' empty p shells aren't projected on, so their neighbours' counts and shares take in part of that weight.", "The d shell of Sc is wide enough to take in part of the neighbours' states, so its weight in the filled states and at the Fermi level can be too high.", "The remaining notes are on the crystal's structure and ground state.", "r²SCAN puts the magnetic metals Cr, Fe and Co too low in energy beside many of their compounds, so one that has been made can seem unstable, most of all where that element is among its competing phases.", "r²SCAN can give a metal moments that are too large, or that the real one lacks, and can choose the wrong order."], "structure": {"cell": {"a": 3.275, "b": 14.91, "c": 8.987}, "sites": [["Sc", "4c", 0, 0.2438, 0.25], ["Sc", "8f", 0, 0.1063, 0.5566], ["Cr", "4c", 0, 0.0509, 0.25], ["B", "4c", 0, 0.4479, 0.25], ["B", "8f", 0, 0.2721, 0.5331], ["B", "8f", 0, 0.368, 0.6501], ["B", "8f", 0, 0.4825, 0.5939]], "relaxed_in": "r²SCAN", "starting_structure": "a calculated one from the Alexandria database"}, "values": {"filled_shells": {"Sc 3d": {"electrons_per_atom": 1.8, "centre_eV": -2.57, "lower_mark_eV": -7.7, "upper_mark_eV": -0.4}, "Cr 3d": {"electrons_per_atom": 5.0, "centre_eV": -2.31, "lower_mark_eV": -6.5, "upper_mark_eV": -0.6}, "B 2p": {"electrons_per_atom": 2.6, "centre_eV": -3.92, "lower_mark_eV": -8.7, "upper_mark_eV": -1.3}}, "states_at_the_fermi_level_per_eV_per_atom": 0.19, "mean_states_per_eV_per_atom_in_ranges_from_the_fermi_level": {"−1.5 to 0 eV": 0.36, "−0.3 to 0 eV": 0.24, "0 to 0.3 eV": 0.18, "0 to 1.5 eV": 0.21}, "shares_at_the_fermi_level_percent": {"Sc 3d": 49, "B 2p": 24, "Cr 3d": 22, "the rest": 5}, "states_at_the_fermi_level_per_eV_per_atom_of_its_element": {"Sc 3d": 0.33, "Cr 3d": 0.45, "B 2p": 0.07}}, "ground_state": {"method": "r²SCAN", "program": "our DFT code", "energy_above_hull_meV_per_atom": 4, "magnetic_order": "antiferromagnetic"}, "notes_on_the_results": {"notes": ["Within 1.5 eV of the Fermi level the density of states, per eV and atom and averaged over about 0.1 eV, is highest (0.49) at the lower end of that range. Within 1.5 eV of the Fermi level it is lowest (0.12) at +0.40 eV."]}, "run_times": {"this_property": ["Our DFT code, r²SCAN single point with density of states (44 atoms, 132 k-points, 800-point k-mesh for the density of states, spin-polarised): 3.4 min on 16 vCPUs (AMD EPYC)."]}}